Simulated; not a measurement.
{"formula": "SnS2", "space_group": "P-3m1", "property": "relaxed structure and ground state", "method": {"name": "rVV10", "program": "VASP 6.6.1", "in_general": "The crystal is relaxed with density functional theory in VASP, a plane-wave PAW code, using rVV10, a nonlocal van der Waals functional, with spin. DFT starts from a learned potential's guess (PET-MAD or PET-OMat) where that lies near the starting structure, and from the starting structure too where the guess goes far. A few collinear magnetic orders are tried wherever a moment survives, and the relaxation keeps the starting symmetry unless such an order lowers it. All this is at 0 K, for perfectly ordered crystals, without zero-point energy, spin–orbit coupling or a Hubbard U. VASP gives the energies, forces and stresses, and our own optimiser moves the atoms and the cell, with the stress corrected for the finite cutoff."}, "values": {"volume_Å3_per_atom": 23.54, "density_g_per_cm3": 4.3, "formation_energy_eV_per_atom": -0.403, "band_gap_eV": 0.98, "least_direct_gap_eV": 1.15, "magnetic_order": "none"}, "structure": {"cell": {"a": 3.742, "c": 5.826}, "sites": [["Sn", "1a", 0, 0, 0], ["S", "2d", "1/3", "2/3", 0.2558]], "relaxed_in": "rVV10", "starting_structure": "a measured one from the Crystallography Open Database", "before_relaxation": {"space_group": "P-3m1", "cell": {"a": 3.646, "c": 5.893}, "sites": [["Sn", "1a", 0, 0, 0], ["S", "2d", "1/3", "2/3", 0.2473]]}}, "measured": ["Measured at 294 K: a = 3.646 Å and c = 5.893 Å (Dalton transactions, 2016; COD 7038079). The relaxed volume is 4.1% larger. In the measured cell, the relaxed fractional coordinates put every atom within 0.05 Å of its measured place."], "notes_on_the_results": {"notes": ["Relaxed SnS₂: space group P-3m1, 3 atoms in the primitive cell, 23.54 Å³ per atom, 4.30 g/cm³", "Neighbours: Sn has 6 S at 2.62 Å [SnS₆ octahedron]. S has 3 Sn at 2.62 Å. The shortest Sn–Sn distance is 3.74 Å.", "The strongest bonds, judged by their lengths, form layers, and the shortest contact between those is S–S at 3.57 Å.", "Formation energy: −0.403 eV per atom, from grey Sn (space group Fd-3m) and orthorhombic S₈ (space group Fddd).", "Magnetism: no moments survive from a start with parallel spins.", "Band gap (rVV10): 0.98 eV, indirect, from a point near k = (0.07, 0.02, 0.01) to a point near k = (0, 0.45, 0.32). The least direct gap is 1.15 eV, at Γ. Here k is in the reciprocal axes of the conventional cell."]}, "run_times": {"this_calculation": ["The learned potential PET-MAD, first guess at the structure, which DFT may not use (3 atoms): 9 s on 4 vCPUs (Intel Xeon).", "VASP, rVV10 single point (3 atoms, 75 k-points, spin-polarised, light settings): 17 s on 16 vCPUs (AMD EPYC).", "The learned potential PET-OMat, finite-difference Hessian to precondition DFT's relaxation, 2 runs (3 atoms): 7 to 8 s each on 4 vCPUs (AMD EPYC).", "VASP, rVV10 relaxation, 2 runs (3 atoms): 48 s (75 k-points, 5 steps) and 49 s (320 k-points, 3 steps) on 16 vCPUs (AMD EPYC).", "VASP, rVV10 single point with band energies (3 atoms, 144 k-points, bands at 181 k-points): 32 s on 16 vCPUs (AMD EPYC).", "Together these used 41 vCPU-minutes."]}}